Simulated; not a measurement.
{"formula": "LiHSO4", "space_group": "P2_1/c", "property": "surface energy and band edges", "of": {"face": "(0 1 0)", "termination": "Li (out of LiO), with O (out of LiO) at 0.74 Å and O at 1.21 Å beneath it as cut"}, "method": {"name": "r²SCAN+rVV10 on a slab, with HSE06 for the band edges that are marked so", "program": "dft", "known_error": "In our tests on ten faces, ionisation energies were on average 0.4 eV off in HSE06 and 0.8 in r²SCAN, and up to 1.1 and 1.7 too low (MgO), and seven faces' affinities 0.3 and 0.4 eV off on average, and up to 0.9 and 1.2; the surface energy is untested."}, "notes": ["The band edges are the crystal's own, and leave out the face's states in the gap.", "Layers, chains or molecules can stay where the learned potential left them, with forces under the limit, so the outer atoms' moves are unsure.", "The cut isn't flat, but goes round some atoms.", "The cut breaks 9.5 Li–O (1.97 to 1.98 Å) bonds per nm², besides 4.7 H···O (1.60 Å) hydrogen bonds, for the two new faces together.", "The slab is bare and stoichiometric. A learned potential (PET-OMat) chose its cut and starting positions, from which r²SCAN+rVV10 relaxed it, with its middle held. A reconstruction may have been missed.", "The remaining notes are on the crystal's structure and ground state.", "The gap in r²SCAN+rVV10 is typically 20 to 30% too narrow, by our tests."], "caution": "Some of these results are doubtful; see the notes after them.", "values": {"surface_energy_J_per_m2": 0.39, "ionisation_energy_eV": 7.91, "electron_affinity_eV": 1.0, "ionisation_energy_hse06_eV": 8.82, "electron_affinity_hse06_eV": 0.57, "gap_at_face_eV": 6.76, "filled_surface_states_above_valence_top_eV": 0.16, "tensile_surface_stress_averaged_over_directions_N_per_m": 0.1, "outer_atoms_move_out_from_slab_middle_A": {"Li": -0.99}}, "structure": {"cell": {"a": 4.928, "b": 7.199, "c": 8.564, "beta": 92.77}, "sites": [["Li", "4e", 0.0128, 0.1978, 0.0047], ["H", "4e", 0.3426, 0.6165, 0.2684], ["S", "4e", 0.2901, 0.5164, 0.7887], ["O", "4e", 0.1793, 0.5083, 0.6265], ["O", "4e", 0.1937, 0.1336, 0.3825], ["O", "4e", 0.2506, 0.7001, 0.8582], ["O", "4e", 0.3955, 0.0024, 0.7165]], "relaxed_in": "r²SCAN+rVV10", "starting_structure": "a calculated one from the Materials Project", "slab": {"atoms": 84, "thickness_A": 21.6, "surface_cell": {"a": 4.93, "b": 8.56, "gamma": 87.2}}}, "ground_state": {"method": "r²SCAN+rVV10", "program": "dft", "energy_above_hull_meV_per_atom": 0, "magnetic_order": "none"}, "notes_on_the_results": {"notes": ["Relaxing moves Li atoms by up to 1.3 Å, so the values are of a face that has rearranged, and may no longer end as it was cut.", "The gap is wider than any in our tests, so the band edges may be off by more than in those.", "Another cut of this face gives 0.52 J/m²."]}, "run_times": {"this_property": ["The learned potential PET-OMat, first guess at the structure, which DFT may not use (28 atoms): 18 s on 4 vCPUs (AMD EPYC).", "The learned potential PET-OMat, screening and relaxations of candidate slabs, 4 runs (at most 128 atoms): from 3.5 min (1 face) to 13 min (13 faces) on 16 vCPUs, summing to 24 min.", "r²SCAN+rVV10 relaxation in a fixed cell, 8 runs (cell with vacuum): from 23 s (84 atoms, 6 k-points, 8 steps) to 47 s (84 atoms, 8 k-points, 8 steps) on 16 vCPUs, summing to 4.6 min.", "r²SCAN+rVV10 single point, 15 runs: from 5 s (28 atoms, 45 k-points) to 1.9 min (84 atoms, 15 k-points, cell with vacuum) on 16 vCPUs, summing to 6.7 min.", "r²SCAN+rVV10 single point with band energies, 4 runs (cell with vacuum): from 60 s to 2.3 min (both of those: 84 atoms, 15 k-points, bands at 29 k-points) on 16 vCPUs, summing to 6.6 min.", "r²SCAN+rVV10 single point with band energies, 2 runs (28 atoms, bands at 1 k-point): 6 s (24 k-points) and 7 s (30 k-points) on 4 vCPUs (AMD EPYC).", "HSE06 single point with band energies (28 atoms, 24 k-points, bands at 2 k-points): 25 s on 16 vCPUs (Intel Xeon).", "HSE06 single point, 4 runs (cell with vacuum): from 64 s (56 atoms, 6 k-points) to 1.9 min (84 atoms, 4 k-points) on 16 vCPUs, summing to 5.5 min.", "Together these used 13 vCPU-hours.", "These runs were for 4 cuts of its faces together."]}}